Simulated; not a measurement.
{"formula": "MnCoSi2", "space_group": "P4/mmm", "property": "electric field gradients and quadrupole couplings", "method": {"name": "r²SCAN", "program": "dft", "known_error": "In our tests on 74 crystals, none a known magnet or with a U, 83 quadrupole couplings lay typically 10% from the measured ones, but small ones can be far off, and in four salts with nearly degenerate d orbitals Fe's Mössbauer splittings were mostly 1.6 to 3 times too large."}, "notes": ["The gradients are for atoms at rest. Vzz is the tensor's principal value of largest size. A coupling is the size of eQVzz/h, for the isotope's tabulated quadrupole moment Q (Stone, IAEA, INDC(NDS)-0833, 2021).", "The gradients are those of the magnetic state, whose order, uneven filling of the orbitals or slight distortion can give a site a gradient or an asymmetry that the structure's symmetry forbids. Where it makes a site's atoms differ, the largest is given. An NQR line leaves out the hyperfine field of that order, which would split it.", "The remaining notes are on the crystal's structure and ground state.", "r²SCAN puts the magnetic metals Cr, Fe and Co too low in energy beside many of their compounds, so one that has been made can seem unstable, most of all where that element is among its competing phases."], "caution": "Some of these results are doubtful; see the notes after them.", "structure": {"cell": {"a": 3.854, "c": 2.788}, "sites": [["Mn", "1a", 0, 0, 0], ["Co", "1c", 0.5, 0.5, 0], ["Si", "2e", 0, 0.5, 0.5]], "relaxed_in": "r²SCAN", "starting_structure": "a calculated one from the Alexandria database"}, "values": {"sites": {"Mn": {"Vzz_1e21_V_per_m2": -0.49, "asymmetry": 0.0, "isotope": "55Mn", "quadrupole_coupling_size_MHz": 3.94, "highest_NQR_line_MHz": 1.18}, "Co": {"Vzz_1e21_V_per_m2": 2.18, "asymmetry": 0.0, "Vzz_axis": "along c", "isotope": "59Co", "quadrupole_coupling_size_MHz": 22.2, "highest_NQR_line_MHz": 4.75}, "Si": {"Vzz_1e21_V_per_m2": 1.56, "asymmetry": 0.6}}}, "ground_state": {"method": "r²SCAN", "program": "dft", "energy_above_hull_meV_per_atom": 99, "magnetic_order": "ferromagnetic", "kind_of_order_is_decided_in_this_method": false}, "notes_on_the_results": {"notes": ["By Löwdin's projections, Co's d orbitals hold 8.09 electrons, and dxy + dx²−y² − (dxz + dyz)/2 − dz² is −0.05, with z along the axis of Vzz. These counts move charge from anions to cations, so they compare only between sites with like neighbours, and to about 0.03 electron. A positive imbalance makes Vzz more positive, but uneven p orbitals, which aren't counted, often outweigh it.", "At Mn and Si, a coarser mesh of k-points may change the gradient by up to a quarter, or by 0.04 × 10²¹ V/m² where it is small.", "The remaining notes are on the crystal's structure and ground state.", "Another structure of this formula, one from the Materials Project in space group P2_1, lies 47 meV per atom below the crystal.", "The magnetic order is undecided, since the lowest states are too close to rank with confidence. DFT often gives a metal weak moments that the real one lacks, so this one's may not be real."]}, "run_times": {"this_property": ["r²SCAN single point with electric field gradients, 2 runs (4 atoms, spin-polarised): 29 s (9,000 k-points) and 39 s (23,814 k-points) on 16 vCPUs (AMD EPYC).", "r²SCAN single point (4 atoms, 4,896 k-points, spin-polarised): 70 s on 4 vCPUs (AMD EPYC).", "Together these used 23 vCPU-minutes."]}}